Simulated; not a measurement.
{"formula": "Rb2PbO3", "space_group": "Pnma", "property": "point defect", "of": {"defect": "Ba on Rb's site"}, "method": {"name": "HSE06 supercell at one k-point, with the atoms held where r²SCAN left them after a search in PBEsol, and corrected for its size", "program": "VASP 6.6.1, with our DFT code for the band gap and the permittivities, and pydefect 0.10.1 for the correction"}, "notes": ["Charges from +1 to −1 were calculated, in a supercell of 48 atoms whose images lie 9.6 Å apart. There, at one mean-value k-point, away from Γ, VASP relaxed ten defect structures with PBEsol, and then, with r²SCAN, the best at each charge that the defect held. A relaxation stops, often at its first step in the second functional, once it is predicted to gain under 4 meV more in the first or 8 meV in the second, and that gain is counted. One that runs out of steps may have up to 50 meV left. The size correction (after Kumagai and Oba) uses a static permittivity of 7.5 to 12.8 by axis.", "Only the nearest neighbours are listed, so longer bonds may be left out.", "In such a compound of Pb, HSE06's gap may be too wide as well as too narrow, and the levels' depths err with it.", "The remaining notes are on the crystal's structure and ground state.", "The gap in r²SCAN is typically 20 to 30% too narrow, by our tests."], "caution": "Some of these results are doubtful; see the notes after them.", "values": {"host_band_gap_eV": 2.74, "stable_charges": [1, 0], "further_charges_may_be_stable": true, "transition_levels": [{"charges": "+1/0", "above_valence_band_eV": null, "below_conduction_band_eV": null}]}, "structure": {"cell": {"a": 6.061, "b": 10.911, "c": 7.392}, "sites": [["Rb", "8d", 0.2346, 0.087, 0.1076], ["Pb", "4c", 0.2657, 0.25, 0.6571], ["O", "4c", 0.3376, 0.25, 0.3885], ["O", "8d", 0.0068, 0.1201, 0.7289]], "relaxed_in": "r²SCAN", "starting_structure": "a measured one from the Crystallography Open Database"}, "ground_state": {"method": "r²SCAN", "program": "our DFT code", "energy_above_hull_meV_per_atom": 0, "magnetic_order": "none"}, "notes_on_the_results": {"notes": ["VASP then ran HSE06 on two of the defect's structures and on the perfect cell, with the atoms held. Those are the states that were stable in r²SCAN or might become so, and the hybrid hasn't tested any other charge. The valence-band top is the perfect cell's highest level, moved by r²SCAN's step from its k-point to the true top, and the gap of 2.7 eV is HSE06's by our DFT code. These values leave out spin–orbit coupling, which hardly changes the ground state's gap.", "As the Fermi level rises through the gap, the defect's charge goes from +1 to 0. (+1/0) isn't settled: at a charge of 0, the search for a trapped electron found only one that has at most a quarter of its orbital on any one atom, and whose depth this method can't give. Such a carrier can still be a small polaron that one atom shares with its neighbours. By r²SCAN or r²SCAN+rVV10, with the self-interaction taken out, most that we examined had over two thirds of their orbital on seven atoms. It isn't known whether the defect can turn negative.", "Counting from the valence-band top, the study from r²SCAN's energies, in the same gap, has (+1/0) not settled.", "At a charge of +1, it has 6 O at 2.59 to 2.97 Å, where Rb had 6 O at 2.80 to 3.14 Å.", "In HSE06 some of the charge is in a band at a charge of 0, so that state is left out.", "At a charge of −1 the extra electrons spread widely from each of the search's usual starting structures that settled in PBEsol, whose conduction band lies too low. So four distorted starting structures were relaxed again at a k-point where that band lies 0.46 eV higher. None gave a settled structure with those electrons localised in the gap. A DX centre isn't ruled out.", "These further numbers aren't settled. A state at a charge of 0 isn't counted, since some of the charge is in a band. If it is counted, then by HSE06's own states, at +1 and 0, (+1/0) lies 0.14 eV inside the conduction band. The energy of an electron in a wide orbital depends on the cell. At its one k-point, the perfect crystal's lowest empty level lies 0.43 eV above the conduction-band bottom, and the electron gains up to 0.13 eV by exchange with itself."], "on_the_method": {"known_error": "Twenty donors' levels were 0.13 eV from measured ones on average, but the eight deeper than 0.1 eV were 0.3 off and the worst 1.2."}}, "run_times": {"this_property": ["Our DFT code, r²SCAN single point (24 atoms, 24 k-points): 15 s on 4 vCPUs (Intel Xeon).", "Our DFT code, HSE06 single point with band energies (24 atoms, 24 k-points, bands at 1 k-point): 97 s on 16 vCPUs (AMD EPYC).", "Our DFT code, r²SCAN single point with band energies (24 atoms, 54 k-points, bands at 4 k-points): 31 s on 4 vCPUs (Intel Xeon).", "Our DFT code, r²SCAN DFPT Γ-point phonons, permittivity and Born charges with their ground state (24 atoms, 36 k-points, further k-points of its own for the field's response): 3.9 min on 16 vCPUs (Intel Xeon).", "pydefect, finite-size charge corrections, 17 runs: 2 to 6 s each on 4 vCPUs, summing to 63 s.", "Its runs, timed or not, include those on the perfect crystal, and the semilocal search for the defect's structures."]}}